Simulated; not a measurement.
{"formula": "Tl2CdGeBr6", "space_group": "R3", "property": "orbital make-up of the electronic states", "method": {"name": "r²SCAN+rVV10, with Löwdin's projections of the states", "program": "our DFT code", "known_error": "In our tests on 61 crystals, our DFT code and VASP agreed within 0.05 eV on a centre and 1 point on a share nine times in ten, but another choice of orbitals often changes a share by 10 to 60% of itself, and typically moves a centre by 0.1 eV, or by 0.3 for an early metal's d and 0.7 for a metal's p."}, "notes": ["Our DFT code projects the states on free atoms' orbitals, made orthogonal by Löwdin's method, and our own script averages over energy, so counts and shares are approximate.", "A shell's centre is the mean energy of the middle 80% of its filled states, over all its element's atoms, and its marks are the means around their 10% and 90% points. Its count includes its share of the bonds, so a formally empty shell has one too.", "In our tests against measurement (in arXiv:1505.05245 and arXiv:2007.11150), r²SCAN put the d states of Zn and Cd 1.6 to 3.2 eV too high.", "Energies are from the valence-band top, and states are counted down to −17 eV. A shell may have gaps between its marks, so its centre is a mean and needn't be a level. Weight in a distant band can pull a mark far out, and the centre too.", "The shares of the highest filled and the lowest empty state are means over any states that are degenerate with them. Those within 0.3 eV can differ, since a flatter band nearby can outweigh that state.", "These states are calculated without spin–orbit coupling, which would split Br 4p and Tl 6p.", "The remaining notes are on the crystal's structure and ground state.", "Without spin–orbit coupling, the gap in r²SCAN+rVV10 of a halide of Tl or Pb is typically about 10% too narrow."], "caution": "Some of these results are doubtful; see the notes after them.", "structure": {"cell": {"a": 7.702, "c": 18.269}, "sites": [["Tl", "3a", 0, 0, 0], ["Tl", "3a", 0, 0, 0.4978], ["Cd", "3a", 0, 0, 0.7359], ["Ge", "3a", 0, 0, 0.236], ["Br", "9b", 0.0938, 0.3364, 0.8156], ["Br", "9b", 0.095, 0.7573, 0.3157]], "relaxed_in": "r²SCAN+rVV10", "starting_structure": "a calculated one from the Alexandria database"}, "values": {"filled_shells": {"Tl 6s": {"electrons_per_atom": 2.0, "centre_eV": -3.97, "lower_mark_eV": -4.9, "upper_mark_eV": -1.1}, "Tl 6p": {"electrons_per_atom": 0.7, "centre_eV": null, "lower_mark_eV": null, "upper_mark_eV": -1.6}, "Cd 4d": {"electrons_per_atom": 10.0, "centre_eV": -8.08, "lower_mark_eV": -8.3, "upper_mark_eV": -7.8}, "Ge 4s": {"electrons_per_atom": 1.9, "centre_eV": -6.2, "lower_mark_eV": -9.7, "upper_mark_eV": -0.3}, "Ge 4p": {"electrons_per_atom": 1.6, "centre_eV": null, "lower_mark_eV": null, "upper_mark_eV": -2.1}, "Br 4p": {"electrons_per_atom": 5.4, "centre_eV": -2.18, "lower_mark_eV": -4.4, "upper_mark_eV": -1.0}}, "shares_within_0.3_eV_of_the_valence_band_top_percent": {"Br 4p": 71, "Ge 4s": 23, "Cd 4d": 2, "Tl 6s": 1, "Tl 6p": 1, "the rest": 2}, "shares_within_0.3_eV_of_the_conduction_band_bottom_percent": {"Ge 4p": 39, "Br 4p": 13, "Tl 6p": 2, "the rest": 46}, "shares_of_the_highest_filled_state_percent": {"Br 4p": 72, "Ge 4s": 23, "Cd 4d": 2, "the rest": 2}, "shares_of_the_lowest_empty_state_percent": {"Ge 4p": 40, "Br 4p": 11, "Tl 6p": 1, "the rest": 48}}, "ground_state": {"method": "r²SCAN+rVV10", "program": "our DFT code", "energy_above_hull_meV_per_atom": 53, "magnetic_order": "none"}, "notes_on_the_results": {"notes": ["Part of Tl 6p lies far down, among the s bands, which pull its lower mark down to −14.7 eV, and can pull its centre too, which comes out at −4.52 eV, so neither is given as a value.", "Part of Ge 4p lies far down, among the s bands, which pull its lower mark down to −14.6 eV, and can pull its centre too, which comes out at −4.86 eV, so neither is given as a value.", "The rest of the states lies in shells that aren't named, such as most elements' outer s, or in no orbital, as between the atoms. At the conduction-band bottom it is so large that the named shells are a poor description. Most metals' empty p shells aren't projected on, so their neighbours' counts and shares take in part of that weight."]}, "run_times": {"this_property": ["Our DFT code, r²SCAN+rVV10 single point with density of states (10 atoms, 4×4×4 k-mesh, 9×9×9 k-mesh for the density of states): 36 s on 16 vCPUs (Intel Xeon)."]}}